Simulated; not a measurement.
{"formula": "YSc2NpO8", "space_group": "Cmmm", "property": "band gap", "method": {"name": "HSE06, without phonons or spin–orbit coupling, but for the values that name the coupling", "program": "dft", "known_error": "In our three tests on gaps that end in an empty f level, HSE06 without spin–orbit coupling lay 0 to 1.1 eV above the measured optical gap."}, "notes": ["HSE06's band edges were sought on its k-mesh, at points where the ground state's bands lie at or near their edges, and where its own levels pointed to a narrower gap. So a place that symmetry doesn't fix is usually taken from those bands, and is only rough.", "The change that spin–orbit coupling makes to the gap is from HSE06 made self-consistent with it.", "Coordinates of k are in the reciprocal axes of the conventional cell."], "structure": {"cell": {"a": 6.865, "b": 6.886, "c": 6.758}, "sites": [["Y", "2a", 0, 0, 0], ["Sc", "4l", 0, 0.5, 0.2314], ["Np", "2d", 0, 0, 0.5], ["O", "4i", 0, 0.317, 0], ["O", "4j", 0, 0.2879, 0.5], ["O", "8o", 0.1946, 0, 0.2736]], "relaxed_in": "r²SCAN", "starting_structure": "a calculated one from the Alexandria database"}, "values": {"band_gap_eV": 2.64, "gap_type": "indirect", "valence_top_at": "near k = (0.63, 0, 0.5)", "conduction_bottom_at": "zone-boundary point k = (0, 1, 0.5)", "least_direct_gap_eV": 2.67, "least_direct_gap_at": "zone-boundary point k = (0, 1, 0.5)", "band_gap_with_spin_orbit_eV": 2.46, "gap_type_with_spin_orbit": "indirect, but nearly direct", "least_direct_gap_with_spin_orbit_eV": 2.48}, "ground_state": {"method": "r²SCAN", "program": "dft", "energy_above_hull_meV_per_atom": 88, "band_gap_eV": 1.06, "band_gap_with_spin_orbit_eV": 0.92, "magnetic_order": "none"}, "run_times": {"this_property": ["HSE06 single point with band energies, 2 runs (12 atoms): 24 s (32 k-points, bands at 1 k-point) and 1.7 min (108 k-points, bands at 6 k-points) on 16 vCPUs (Intel Xeon).", "HSE06+SOC single point with band energies (12 atoms, 32 k-points, bands at 1 k-point): 3.9 min on 16 vCPUs (Intel Xeon).", "Together these used 96 vCPU-minutes."]}}